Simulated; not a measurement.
{"formula": "Mg2CdSeS2", "space_group": "Cmc2_1", "property": "point defect", "of": {"defect": "Li on Cd's site"}, "method": {"name": "r²SCAN+rVV10 supercell at one k-point, searched from several starting structures in PBEsol, corrected for its size, and set against HSE06's band edges", "program": "VASP 6.6.1, with our DFT code for the band edges and the permittivity, and pydefect 0.10.1 for the correction", "known_error": "Twenty-four acceptors' levels were 0.26 eV from measured ones on average, and mostly too deep; formation energies were 0.5 eV off for Schottky and Frenkel pairs, nearly all in halides, and a like calculation of neutral oxygen vacancies was 0.8 eV off."}, "notes": ["Charges from +3 to −1 were calculated, in a supercell of 48 atoms whose images lie 9.7 Å apart. There, at one mean-value k-point, away from Γ, VASP relaxed 16 defect structures with PBEsol, and then, with r²SCAN+rVV10, the best at each charge that the defect held. A relaxation stops, often at its first step in the second functional, once it is predicted to gain under 4 meV more in the first or 8 meV in the second, and that gain is counted. One that runs out of steps may have up to 50 meV left. The size correction (after Kumagai and Oba) uses a static permittivity of 7.0 to 7.7 by axis.", "Only the nearest neighbours are listed, so longer bonds may be left out.", "The remaining notes are on the crystal's structure and ground state.", "The gap in r²SCAN+rVV10 is typically 20 to 30% too narrow, by our tests."], "caution": "Some of these results are doubtful; see the notes after them.", "values": {"stable_charges": null, "transition_levels": null, "formation_energy_with_fermi_level_at_valence_band_top_eV": null, "formation_energy_with_fermi_level_in_mid_gap_eV": null}, "structure": {"cell": {"a": 12.379, "b": 7.112, "c": 6.644}, "sites": [["Mg", "8b", 0.1739, 0.1601, 0], ["Cd", "4a", 0, 0.3201, 0.4829], ["Se", "4a", 0, 0.3205, 0.8823], ["S", "8b", 0.1735, 0.1604, 0.3684]], "relaxed_in": "r²SCAN+rVV10", "starting_structure": "a calculated one from the Alexandria database"}, "ground_state": {"method": "r²SCAN+rVV10", "program": "our DFT code", "energy_above_hull_meV_per_atom": 59, "magnetic_order": "none"}, "notes_on_the_results": {"notes": ["The band edges are HSE06's, by our DFT code, 3.4 eV apart. Aligned by the mean electrostatic potential, HSE06's valence-band top lies 0.37 eV below r²SCAN+rVV10's, and its conduction-band bottom 0.14 eV above r²SCAN+rVV10's, whose gap is 2.92 eV with the supercell's settings. Unless it is said below, a deep level stays put while those edges move, so its depth changes by that edge's shift.", "The defect's levels aren't settled, since at a charge of +3 the whole cell rearranged. Started from the same rearrangement, the perfect supercell gains nothing that matters in PBEsol, so the rearrangement is the defect's own, and reaches too far for this cell.", "The study goes on without counting those runs of the defect, so none of the numbers below is settled. That leaves no calculated state at a charge of +3, though one there may be stable. It may lie far lower, so any formation energy below may be far too high, and any charge beyond those that were calculated is a guess. As the Fermi level rises through the gap, the defect's charge goes from 0 to −1. (0/−1) lies 1.17 eV above the valence-band top and 2.26 eV below the conduction-band bottom: its hole traps itself on a single Se (one with 1 Cd, 1 Li and 2 Mg neighbours). That comes from the closed shell's own orbital, counted from the band edge, which avoids the self-interaction that spreads such a carrier. This level moves with that edge, so HSE06's shift is no part of its depth. A missing state could only deepen the acceptor level.", "At a charge of −1, it has 2 S at 2.47 Å and 2 Se at 2.58 Å, where Cd had 2 S at 2.55 Å and 2 Se at 2.65 Å. At a charge of 0 the defect has the trapped hole. 77% of its orbital is on one Se, with 7% on another Se nearby. The first Se's 2 bonds to Mg, of 2.52 Å, lengthen by 0.10 Å, its bond to Li, of 2.58 Å, lengthens by 0.80 Å, and its bond to Cd, of 2.62 Å, lengthens by 0.08 Å. The Se moves 0.43 Å relative to those neighbours.", "Formation energy, not settled: 0.32 eV with the Fermi level in mid-gap (0.87 eV at the valence-band top and −1.40 eV at the conduction-band bottom), under the conditions of growth that favour the defect most, with chemical potentials, counted from the elements at 0 K, of −2.13 eV for Li and −1.45 eV for Cd, in equilibrium with elemental Se, solid CdSe from the Materials Project and solid Li₂Se from the Materials Project. Where the energy is below zero, the defect would form until it had moved the Fermi level. These energies put the crystal 59 meV per atom above its competing phases of other formulas, so it is taken as level with them, which narrows the chemical potentials' range or fixes them.", "At a charge of 0 the defect can capture an electron from the conduction-band bottom, which frees 2.26 eV. Its luminescence isn't settled, since its levels aren't, so these numbers are only for information. The atoms then move, by 4.8 amu^½ Å in mass-weighted distance, and give 0.77 eV to phonons, so the emission peaks at 1.49 eV. Of that relaxation, 0.16 eV is the correction for the cell's size, mostly for the ions' polarisation beyond it. The motion and its forces are only those within the cell. By the forces that set off that motion, the phonons' mean energy is 26 meV, and so the Huang–Rhys factor is 30. That makes the band 0.33 eV wide at half its height in the cold, and 0.49 eV at 300 K. The two states' parabolas cross 0.72 eV up, which is the classical barrier to capture without light. Any error in HSE06's gap passes into these energies.", "At a charge of +3 at least one starting structure didn't settle, or rearranged the whole cell, and is left out.", "These further numbers aren't settled. A state at a charge of +3 isn't counted, since the whole cell rearranged. If it is counted, then by r²SCAN+rVV10's own states, at +3, +2, +1, 0 and −1, without the trapped one, the uncounted state at a charge of +3 misses being stable by 0.22 eV."]}, "run_times": {"this_property": ["Our DFT code, r²SCAN single point, 2 runs (12 atoms): 8 s (36 k-points) and 43 s (128 k-points) on 4 vCPUs.", "Our DFT code, r²SCAN single point with band energies, 3 runs (12 atoms): from 18 s (36 k-points, bands at 4 k-points) to 36 s (36 k-points, bands at 63 k-points) on 4 vCPUs (Intel Xeon), summing to 77 s.", "Our DFT code, HSE06 single point with band energies (12 atoms, 36 k-points, bands at 1 k-point): 70 s on 16 vCPUs (Intel Xeon).", "Our DFT code, r²SCAN DFPT Γ-point phonons, permittivity and Born charges with their ground state (12 atoms, 72 k-points, further k-points of its own for the field's response): 35 s on 16 vCPUs (AMD EPYC).", "pydefect, finite-size charge corrections, 25 runs: 2 to 4 s each on 4 vCPUs, summing to 58 s.", "Its runs, timed or not, include those on the perfect crystal, and any on an element, but not those behind its hull of competing phases."]}}